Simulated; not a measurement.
{"material": "amorphous GeO₂ on 4H-SiC", "family": "amorphous insulators on GaN and silicon carbide", "design": {"channel": "4H-SiC", "host": "Ge", "guest": null, "share": 0.3, "nitrogen": 0}, "what": "one periodic stack of amorphous GeO₂ and 4H-SiC(0001), with two interfaces", "formula": "C120Ge35H24O82Si120", "method": "Quenched from the melt with the learned potential PET-MAD, and partly relaxed in r²SCAN with the channel's inner planes held. The barriers use this stack's line-up, HSE06 edges for the channel, and dielectric-dependent PBE0 edges for the vibrating glass. The channel is two mirrored halves, whose backs are capped with hydrogen and face each other across a gap.", "check_against_measurements": {"summary": "Barriers for holes were compared with 18 photoemission values from three groups, mostly of simple oxides on GaN. A change of insulator within one group's values was 0.63 eV off, against 1.03 eV for predicting no change, but among the metal oxides alone it was hardly better than predicting no change. Barriers for electrons failed the same check (1.6 eV off, no better than no change), and oxynitrides, the interface's own dipole and the other properties are unchecked.", "properties": {"barrier for holes": {"bar": "missed, with an error in a change of 0.63 eV, where 0.5 was allowed and predicting no change gives 1.03", "least_change_taken_as_resolved": "0.65 eV"}}, "failed": {"barrier for electrons": "an error in a change of 1.63 eV, against a bar of 0.50 and 1.60 for predicting no change"}}, "known_limit": "Against 12 measured cases on GaN and SiC, ten of this method's conduction edges were within about 0.8 eV, as often high as low. MgO's was about 3 eV too low, and that of an oxide of Al and Ti 1.5 eV too high. So a change in the barrier for electrons between insulators was no better than predicting none.", "caveats": ["By our own rule, a cell is partly crystallised if its cations' strongest Bragg peak is over half a perfect crystal's. Glassy ones have 0.15 to 0.4 of it, and some lie between.", "The hybrid's gaps of these glasses can miss those of real films by about 2 eV either way. Silica's is 9.9 eV against a measured 8.9 (Afanas'ev and Stesmans, 2000), and MgO's barriers on GaN are 2.3 eV for holes and 0.1 for electrons, against a measured 1.2 and 2.8 (Supardan and colleagues, 2019)."], "quench_ps": 13.8, "partly_crystallised": false, "strongest_bragg_peak_of_the_cations": 0.259, "barriers_ev": {"electrons": -0.106, "holes": 3.614}, "r2scan_gap_at_one_k_point_ev": 1.243, "largest_force_left_ev_angstrom": 0.109, "structure_from_learned_potential": {"lattice_angstrom": [[9.228, 5.328, 0.0], [-9.228, 5.328, 0.0], [0.0, 0.0, 47.446]], "sites_fractional": [["Si", 0.0039, 0.5078, 0.5787], ["Si", 0.1664, 0.8331, 0.576], ["Si", 0.9985, 0.9953, 0.5793], ["Si", 0.1676, 0.3348, 0.5783], ["Si", 0.3336, 0.6724, 0.5773], ["Si", 0.334, 0.1693, 0.5768], ["Si", 0.5005, 0.5024, 0.5775], ["Si", 0.6594, 0.8327, 0.5785], ["Si", 0.5009, 0.0036, 0.5754], ["Si", 0.6664, 0.3362, 0.5766], ["Si", 0.833, 0.6689, 0.5772], ["Si", 0.8271, 0.1691, 0.5799], ["C", 0.168, 0.6682, 0.5633], ["C", 0.3332, 0.0028, 0.5641], ["C", 0.1638, 0.1657, 0.565], ["C", 0.3332, 0.5035, 0.5648], ["C", 0.4983, 0.8356, 0.5632], ["C", 0.4999, 0.3363, 0.5636], ["C", 0.6653, 0.6689, 0.5648], ["C", 0.8316, 0.0016, 0.5669], ["C", 0.6667, 0.1698, 0.5634], ["C", 0.8346, 0.5026, 0.5646], ["C", 0.9995, 0.8338, 0.5636], ["C", 0.9987, 0.3348, 0.5666], ["Si", 0.1667, 0.6664, 0.5242], ["Si", 0.3332, 0.0007, 0.5243], ["Si", 0.1656, 0.1661, 0.525], ["Si", 0.3332, 0.5007, 0.5248], ["Si", 0.4997, 0.8333, 0.5241], ["Si", 0.5, 0.334, 0.5243], ["Si", 0.6662, 0.6671, 0.5248], ["Si", 0.8332, 0.0005, 0.5258], ["Si", 0.6671, 0.1672, 0.5242], ["Si", 0.8339, 0.5006, 0.5248], ["Si", 0.9997, 0.8335, 0.5244], ["Si", 0.9995, 0.3334, 0.5256], ["C", 0.1667, 0.5, 0.5114], ["C", 0.3333, 0.8333, 0.5114], ["C", 0.1667, 1.0, 0.5114], ["C", 0.3333, 0.3333, 0.5114], ["C", 0.5, 0.6667, 0.5114], ["C", 0.5, 0.1667, 0.5114], ["C", 0.6667, 0.5, 0.5114], ["C", 0.8333, 0.8333, 0.5114], ["C", 0.6667, 1.0, 0.5114], ["C", 0.8333, 0.3333, 0.5114], ["C", 0.0, 0.6667, 0.5114], ["C", 0.0, 0.1667, 0.5114], ["Si", 0.1667, 0.5, 0.4715], ["Si", 0.3333, 0.8333, 0.4715], ["Si", 0.1667, 1.0, 0.4715], ["Si", 0.3333, 0.3333, 0.4715], ["Si", 0.5, 0.6667, 0.4715], ["Si", 0.5, 0.1667, 0.4715], ["Si", 0.6667, 0.5, 0.4715], ["Si", 0.8333, 0.8333, 0.4715], ["Si", 0.6667, 1.0, 0.4715], ["Si", 0.8333, 0.3333, 0.4715], ["Si", 0.0, 0.6667, 0.4715], ["Si", 0.0, 0.1667, 0.4715], ["C", 0.1667, 0.6667, 0.4582], ["C", 0.3333, 0.0, 0.4582], ["C", 0.1667, 0.1667, 0.4582], ["C", 0.3333, 0.5, 0.4582], ["C", 0.5, 0.8333, 0.4582], ["C", 0.5, 0.3333, 0.4582], ["C", 0.6667, 0.6667, 0.4582], ["C", 0.8333, 0.0, 0.4582], ["C", 0.6667, 0.1667, 0.4582], ["C", 0.8333, 0.5, 0.4582], ["C", 0.0, 0.8333, 0.4582], ["C", 0.0, 0.3333, 0.4582], ["Si", 0.1667, 0.6667, 0.4184], ["Si", 0.3333, 0.0, 0.4184], ["Si", 0.1667, 0.1667, 0.4184], ["Si", 0.3333, 0.5, 0.4184], ["Si", 0.5, 0.8333, 0.4184], ["Si", 0.5, 0.3333, 0.4184], ["Si", 0.6667, 0.6667, 0.4184], ["Si", 0.8333, 0.0, 0.4184], ["Si", 0.6667, 0.1667, 0.4184], ["Si", 0.8333, 0.5, 0.4184], ["Si", 0.0, 0.8333, 0.4184], ["Si", 0.0, 0.3333, 0.4184], ["C", 1.0, 0.5, 0.4052], ["C", 0.1667, 0.8333, 0.4052], ["C", 0.0, 0.0, 0.4052], ["C", 0.1667, 0.3333, 0.4052], ["C", 0.3333, 0.6667, 0.4052], ["C", 0.3333, 0.1667, 0.4052], ["C", 0.5, 0.5, 0.4052], ["C", 0.6667, 0.8333, 0.4052], ["C", 0.5, 1.0, 0.4052], ["C", 0.6667, 0.3333, 0.4052], ["C", 0.8333, 0.6667, 0.4052], ["C", 0.8333, 0.1667, 0.4052], ["Si", 1.0, 0.5, 0.3653], ["Si", 0.1667, 0.8333, 0.3653], ["Si", 0.0, 0.0, 0.3653], ["Si", 0.1667, 0.3333, 0.3653], ["Si", 0.3333, 0.6667, 0.3653], ["Si", 0.3333, 0.1667, 0.3653], ["Si", 0.5, 0.5, 0.3653], ["Si", 0.6667, 0.8333, 0.3653], ["Si", 0.5, 1.0, 0.3653], ["Si", 0.6667, 0.3333, 0.3653], ["Si", 0.8333, 0.6667, 0.3653], ["Si", 0.8333, 0.1667, 0.3653], ["C", 0.1667, 0.6667, 0.352], ["C", 0.3333, 0.0, 0.352], ["C", 0.1667, 0.1667, 0.352], ["C", 0.3333, 0.5, 0.352], ["C", 0.5, 0.8333, 0.352], ["C", 0.5, 0.3333, 0.352], ["C", 0.6667, 0.6667, 0.352], ["C", 0.8333, 0.0, 0.352], ["C", 0.6667, 0.1667, 0.352], ["C", 0.8333, 0.5, 0.352], ["C", 0.0, 0.8333, 0.352], ["C", 0.0, 0.3333, 0.352], ["H", 0.1667, 0.6667, 0.3295], ["H", 0.3333, 0.0, 0.3295], ["H", 0.1667, 0.1667, 0.3295], ["H", 0.3333, 0.5, 0.3295], ["H", 0.5, 0.8333, 0.3295], ["H", 0.5, 0.3333, 0.3295], ["H", 0.6667, 0.6667, 0.3295], ["H", 0.8333, 0.0, 0.3295], ["H", 0.6667, 0.1667, 0.3295], ["H", 0.8333, 0.5, 0.3295], ["H", 0.0, 0.8333, 0.3295], ["H", 0.0, 0.3333, 0.3295], ["Si", 0.9965, 0.4985, 0.998], ["Si", 0.1707, 0.8416, 0.9974], ["Si", 0.9941, 0.9963, 0.9991], ["Si", 0.1685, 0.3349, 0.999], ["Si", 0.3394, 0.6742, 0.9979], ["Si", 0.3354, 0.171, 0.0003], ["Si", 0.4999, 0.5022, 0.0001], ["Si", 0.6655, 0.8358, 0.0019], ["Si", 0.5028, 0.0048, 0.0016], ["Si", 0.666, 0.3346, 0.0007], ["Si", 0.8288, 0.6667, 0.0008], ["Si", 0.8331, 0.1672, 0.001], ["C", 0.1671, 0.6694, 0.0097], ["C", 0.3343, 0.0036, 0.013], ["C", 0.1638, 0.1653, 0.0124], ["C", 0.3332, 0.5041, 0.0125], ["C", 0.4997, 0.836, 0.0142], ["C", 0.5011, 0.3366, 0.0138], ["C", 0.6641, 0.6683, 0.0141], ["C", 0.833, 0.0012, 0.0138], ["C", 0.6683, 0.1699, 0.0145], ["C", 0.8337, 0.5019, 0.0131], ["C", 0.0008, 0.8337, 0.0124], ["C", 0.0021, 0.3357, 0.0126], ["Si", 0.1666, 0.667, 0.0517], ["Si", 0.333, 0.0005, 0.0529], ["Si", 0.1657, 0.1662, 0.0526], ["Si", 0.3332, 0.5011, 0.0525], ["Si", 0.4996, 0.8332, 0.0535], ["Si", 0.5003, 0.3339, 0.0532], ["Si", 0.6658, 0.6665, 0.0534], ["Si", 0.8336, 0.0004, 0.0534], ["Si", 0.6669, 0.1672, 0.0536], ["Si", 0.8337, 0.5003, 0.0529], ["Si", 0.0008, 0.8336, 0.0525], ["Si", 0.0008, 0.3341, 0.0527], ["C", 0.1667, 0.5, 0.0662], ["C", 0.3333, 0.8333, 0.0662], ["C", 0.1667, 1.0, 0.0662], ["C", 0.3333, 0.3333, 0.0662], ["C", 0.5, 0.6667, 0.0662], ["C", 0.5, 0.1667, 0.0662], ["C", 0.6667, 0.5, 0.0662], ["C", 0.8333, 0.8333, 0.0662], ["C", 0.6667, 1.0, 0.0662], ["C", 0.8333, 0.3333, 0.0662], ["C", 0.0, 0.6667, 0.0662], ["C", 0.0, 0.1667, 0.0662], ["Si", 0.1667, 0.5, 0.1061], ["Si", 0.3333, 0.8333, 0.1061], ["Si", 0.1667, 1.0, 0.1061], ["Si", 0.3333, 0.3333, 0.1061], ["Si", 0.5, 0.6667, 0.1061], ["Si", 0.5, 0.1667, 0.1061], ["Si", 0.6667, 0.5, 0.1061], ["Si", 0.8333, 0.8333, 0.1061], ["Si", 0.6667, 1.0, 0.1061], ["Si", 0.8333, 0.3333, 0.1061], ["Si", 0.0, 0.6667, 0.1061], ["Si", 0.0, 0.1667, 0.1061], ["C", 0.1667, 0.6667, 0.1194], ["C", 0.3333, 0.0, 0.1194], ["C", 0.1667, 0.1667, 0.1194], ["C", 0.3333, 0.5, 0.1194], ["C", 0.5, 0.8333, 0.1194], ["C", 0.5, 0.3333, 0.1194], ["C", 0.6667, 0.6667, 0.1194], ["C", 0.8333, 0.0, 0.1194], ["C", 0.6667, 0.1667, 0.1194], ["C", 0.8333, 0.5, 0.1194], ["C", 0.0, 0.8333, 0.1194], ["C", 0.0, 0.3333, 0.1194], ["Si", 0.1667, 0.6667, 0.1592], ["Si", 0.3333, 0.0, 0.1592], ["Si", 0.1667, 0.1667, 0.1592], ["Si", 0.3333, 0.5, 0.1592], ["Si", 0.5, 0.8333, 0.1592], ["Si", 0.5, 0.3333, 0.1592], ["Si", 0.6667, 0.6667, 0.1592], ["Si", 0.8333, 0.0, 0.1592], ["Si", 0.6667, 0.1667, 0.1592], ["Si", 0.8333, 0.5, 0.1592], ["Si", 0.0, 0.8333, 0.1592], ["Si", 0.0, 0.3333, 0.1592], ["C", 1.0, 0.5, 0.1724], ["C", 0.1667, 0.8333, 0.1724], ["C", 0.0, 0.0, 0.1724], ["C", 0.1667, 0.3333, 0.1724], ["C", 0.3333, 0.6667, 0.1724], ["C", 0.3333, 0.1667, 0.1724], ["C", 0.5, 0.5, 0.1724], ["C", 0.6667, 0.8333, 0.1724], ["C", 0.5, 1.0, 0.1724], ["C", 0.6667, 0.3333, 0.1724], ["C", 0.8333, 0.6667, 0.1724], ["C", 0.8333, 0.1667, 0.1724], ["Si", 1.0, 0.5, 0.2123], ["Si", 0.1667, 0.8333, 0.2123], ["Si", 0.0, 0.0, 0.2123], ["Si", 0.1667, 0.3333, 0.2123], ["Si", 0.3333, 0.6667, 0.2123], ["Si", 0.3333, 0.1667, 0.2123], ["Si", 0.5, 0.5, 0.2123], ["Si", 0.6667, 0.8333, 0.2123], ["Si", 0.5, 1.0, 0.2123], ["Si", 0.6667, 0.3333, 0.2123], ["Si", 0.8333, 0.6667, 0.2123], ["Si", 0.8333, 0.1667, 0.2123], ["C", 0.1667, 0.6667, 0.2256], ["C", 0.3333, 0.0, 0.2256], ["C", 0.1667, 0.1667, 0.2256], ["C", 0.3333, 0.5, 0.2256], ["C", 0.5, 0.8333, 0.2256], ["C", 0.5, 0.3333, 0.2256], ["C", 0.6667, 0.6667, 0.2256], ["C", 0.8333, 0.0, 0.2256], ["C", 0.6667, 0.1667, 0.2256], ["C", 0.8333, 0.5, 0.2256], ["C", 0.0, 0.8333, 0.2256], ["C", 0.0, 0.3333, 0.2256], ["H", 0.1667, 0.6667, 0.2481], ["H", 0.3333, 0.0, 0.2481], ["H", 0.1667, 0.1667, 0.2481], ["H", 0.3333, 0.5, 0.2481], ["H", 0.5, 0.8333, 0.2481], ["H", 0.5, 0.3333, 0.2481], ["H", 0.6667, 0.6667, 0.2481], ["H", 0.8333, 0.0, 0.2481], ["H", 0.6667, 0.1667, 0.2481], ["H", 0.8333, 0.5, 0.2481], ["H", 0.0, 0.8333, 0.2481], ["H", 0.0, 0.3333, 0.2481], ["O", 0.4694, 0.3317, 0.7237], ["O", 0.423, 0.5629, 0.7463], ["Ge", 0.5297, 0.4775, 0.7477], ["O", 0.4132, 0.9538, 0.8319], ["Ge", 0.7043, 0.7231, 0.8269], ["O", 0.6254, 0.8209, 0.6123], ["O", 0.6062, 0.8892, 0.7494], ["Ge", 0.4974, 0.377, 0.8143], ["O", 0.663, 0.3335, 0.6109], ["O", 0.2043, 0.846, 0.8984], ["Ge", 0.815, 0.3141, 0.9507], ["O", 0.1958, 0.0368, 0.6596], ["O", 0.1191, 0.66, 0.8094], ["O", 0.1899, 0.3381, 0.6128], ["Ge", 0.8179, 0.8928, 0.8847], ["O", 0.5311, 0.16, 0.6561], ["O", 0.0212, 0.057, 0.8212], ["O", 0.8284, 0.5324, 0.7035], ["O", 0.6525, 0.7911, 0.7978], ["Ge", 0.0248, 0.5792, 0.779], ["Ge", 0.1043, 0.4077, 0.6767], ["O", 0.1684, 0.2462, 0.8695], ["O", 0.788, 0.1011, 0.7903], ["O", 0.3721, 0.1534, 0.8719], ["Ge", 0.0437, 0.9068, 0.8187], ["O", 0.3092, 0.2975, 0.8146], ["Ge", 0.4954, 0.7223, 0.7259], ["O", 0.7395, 0.806, 0.9172], ["O", 0.5733, 0.7178, 0.6944], ["Ge", 0.7124, 0.8726, 0.6765], ["O", 0.1933, 0.8679, 0.9631], ["O", 0.3363, 0.6969, 0.6126], ["O", 0.5745, 0.5421, 0.8319], ["O", 0.3616, 0.8183, 0.784], ["Ge", 0.9538, 0.9803, 0.7219], ["O", 0.3793, 0.7955, 0.7233], ["O", 0.0468, 0.277, 0.7582], ["Ge", 0.0412, 0.7735, 0.8764], ["O", 0.2246, 0.443, 0.7064], ["O", 0.8038, 0.1738, 0.6144], ["Ge", 0.8497, 0.8119, 0.945], ["O", 0.3649, 0.3564, 0.9138], ["O", 0.4897, 0.4914, 0.9656], ["O", 0.1243, 0.1274, 0.712], ["Ge", 0.3419, 0.3376, 0.95], ["O", 0.3304, 0.851, 0.6522], ["Ge", 0.3439, 0.3359, 0.6266], ["O", 0.3449, 0.1885, 0.966], ["O", 0.9646, 0.8259, 0.7139], ["Ge", 0.1364, 0.685, 0.6354], ["O", 0.5128, 0.0081, 0.6103], ["Ge", 0.8613, 0.6585, 0.7301], ["O", 0.69, 0.6354, 0.738], ["Ge", 0.2683, 0.1999, 0.8925], ["O", 0.0572, 0.2342, 0.6645], ["O", 0.9689, 0.3714, 0.7055], ["O", 0.7709, 0.2617, 0.9163], ["Ge", 0.9483, 0.269, 0.7899], ["O", 0.8945, 0.3973, 0.7851], ["O", 0.8284, 0.1704, 0.9666], ["Ge", 0.4914, 0.1795, 0.7228], ["O", 0.8174, 0.3313, 0.6598], ["O", 0.9979, 0.9734, 0.6138], ["O", 0.6721, 0.3283, 0.9663], ["Ge", 0.6935, 0.0923, 0.899], ["O", 0.555, 0.2597, 0.8257], ["O", 0.1747, 0.9357, 0.7928], ["O", 0.4664, 0.0829, 0.7543], ["O", 0.8304, 0.6732, 0.6113], ["Ge", 0.7492, 0.9362, 0.7755], ["O", 0.6115, 0.9378, 0.6591], ["Ge", 0.1472, 0.2326, 0.833], ["O", 0.9319, 0.6551, 0.7627], ["O", 0.8355, 0.0646, 0.8893], ["O", 0.3412, 0.183, 0.6114], ["O", 0.0227, 0.7339, 0.6548], ["O", 0.9732, 0.7864, 0.9251], ["O", 0.9842, 0.9127, 0.8751], ["O", 0.3697, 0.7034, 0.9631], ["Ge", 0.9397, 0.8128, 0.6349], ["O", 0.0236, 0.5318, 0.6126], ["Ge", 0.5248, 0.8639, 0.9501], ["O", 0.9117, 0.604, 0.8722], ["Ge", 0.4819, 0.1167, 0.8502], ["O", 0.1848, 0.0804, 0.9207], ["O", 0.3414, 0.3298, 0.6635], ["Ge", 0.1792, 0.1758, 0.6766], ["O", 0.8269, 0.8274, 0.6599], ["O", 0.6696, 0.2256, 0.7147], ["O", 0.1619, 0.5711, 0.661], ["O", 0.1659, 0.8282, 0.61], ["Ge", 0.4909, 0.854, 0.6299], ["Ge", 0.6863, 0.2189, 0.6339], ["O", 0.5122, 0.0034, 0.9673], ["O", 0.5507, 0.4095, 0.7789], ["Ge", 0.2591, 0.8487, 0.8109], ["Ge", 0.4376, 0.9081, 0.7538], ["O", 0.8188, 0.9956, 0.7031], ["O", 0.9669, 0.9729, 0.9649], ["O", 0.9033, 0.9587, 0.7577], ["O", 0.0584, 0.3215, 0.8197], ["O", 0.8732, 0.7531, 0.8155], ["O", 0.6935, 0.8074, 0.8574], ["O", 0.1336, 0.5762, 0.7506], ["O", 0.8013, 0.6625, 0.967], ["O", 0.4921, 0.4908, 0.6123], ["Ge", 0.8024, 0.364, 0.695], ["Ge", 0.1576, 0.9061, 0.9288], ["O", 0.1858, 0.3352, 0.9644], ["O", 0.9718, 0.4729, 0.9634], ["O", 0.1436, 0.8659, 0.8436], ["O", 0.6241, 0.1236, 0.8689], ["Ge", 0.3547, 0.0204, 0.6645], ["Ge", 0.1083, 0.4205, 0.7347], ["O", 0.6637, 0.8409, 0.9668], ["O", 0.362, 0.0448, 0.7014], ["O", 0.5563, 0.9305, 0.916]]}, "structure_after_r2scan": {"lattice_angstrom": [[9.228, 5.328, 0.0], [-9.228, 5.328, 0.0], [0.0, 0.0, 47.446]], "sites_fractional": [["Si", 0.0043, 0.5052, 0.5786], ["Si", 0.1664, 0.8313, 0.5761], ["Si", 0.9997, 0.9935, 0.5794], ["Si", 0.1681, 0.3329, 0.5784], ["Si", 0.3334, 0.6698, 0.5769], ["Si", 0.3344, 0.1674, 0.5768], ["Si", 0.501, 0.5008, 0.5775], ["Si", 0.6606, 0.8306, 0.5783], ["Si", 0.5017, 0.0017, 0.5758], ["Si", 0.6668, 0.3344, 0.5768], ["Si", 0.8334, 0.6667, 0.5771], ["Si", 0.8283, 0.1669, 0.5797], ["C", 0.168, 0.6667, 0.5633], ["C", 0.3338, 0.0008, 0.5644], ["C", 0.1644, 0.1641, 0.5651], ["C", 0.3335, 0.5017, 0.5649], ["C", 0.499, 0.834, 0.5634], ["C", 0.5006, 0.3347, 0.5638], ["C", 0.666, 0.6671, 0.5648], ["C", 0.8326, 0.9997, 0.5671], ["C", 0.6669, 0.168, 0.5637], ["C", 0.8349, 0.5005, 0.5647], ["C", 0.9999, 0.8322, 0.5636], ["C", 0.9994, 0.3329, 0.5667], ["Si", 0.1667, 0.6663, 0.5242], ["Si", 0.3334, 0.0003, 0.5244], ["Si", 0.1655, 0.1657, 0.525], ["Si", 0.3332, 0.5005, 0.5248], ["Si", 0.4997, 0.8332, 0.5241], ["Si", 0.5002, 0.3338, 0.5243], ["Si", 0.6663, 0.6666, 0.5247], ["Si", 0.8334, 0.0001, 0.5257], ["Si", 0.667, 0.167, 0.5243], ["Si", 0.8339, 0.5002, 0.5248], ["Si", 0.9998, 0.8332, 0.5244], ["Si", 0.9997, 0.333, 0.5255], ["C", 0.1667, 0.5, 0.5114], ["C", 0.3333, 0.8333, 0.5114], ["C", 0.1667, 1.0, 0.5114], ["C", 0.3333, 0.3333, 0.5114], ["C", 0.5, 0.6667, 0.5114], ["C", 0.5, 0.1667, 0.5114], ["C", 0.6667, 0.5, 0.5114], ["C", 0.8333, 0.8333, 0.5114], ["C", 0.6667, 1.0, 0.5114], ["C", 0.8333, 0.3333, 0.5114], ["C", 0.0, 0.6667, 0.5114], ["C", 0.0, 0.1667, 0.5114], ["Si", 0.1667, 0.5, 0.4715], ["Si", 0.3333, 0.8333, 0.4715], ["Si", 0.1667, 1.0, 0.4715], ["Si", 0.3333, 0.3333, 0.4715], ["Si", 0.5, 0.6667, 0.4715], ["Si", 0.5, 0.1667, 0.4715], ["Si", 0.6667, 0.5, 0.4715], ["Si", 0.8333, 0.8333, 0.4715], ["Si", 0.6667, 1.0, 0.4715], ["Si", 0.8333, 0.3333, 0.4715], ["Si", 0.0, 0.6667, 0.4715], ["Si", 0.0, 0.1667, 0.4715], ["C", 0.1667, 0.6667, 0.4582], ["C", 0.3333, 0.0, 0.4582], ["C", 0.1667, 0.1667, 0.4582], ["C", 0.3333, 0.5, 0.4582], ["C", 0.5, 0.8333, 0.4582], ["C", 0.5, 0.3333, 0.4582], ["C", 0.6667, 0.6667, 0.4582], ["C", 0.8333, 0.0, 0.4582], ["C", 0.6667, 0.1667, 0.4582], ["C", 0.8333, 0.5, 0.4582], ["C", 0.0, 0.8333, 0.4582], ["C", 0.0, 0.3333, 0.4582], ["Si", 0.1667, 0.6667, 0.4184], ["Si", 0.3333, 0.0, 0.4184], ["Si", 0.1667, 0.1667, 0.4184], ["Si", 0.3333, 0.5, 0.4184], ["Si", 0.5, 0.8333, 0.4184], ["Si", 0.5, 0.3333, 0.4184], ["Si", 0.6667, 0.6667, 0.4184], ["Si", 0.8333, 0.0, 0.4184], ["Si", 0.6667, 0.1667, 0.4184], ["Si", 0.8333, 0.5, 0.4184], ["Si", 0.0, 0.8333, 0.4184], ["Si", 0.0, 0.3333, 0.4184], ["C", 1.0, 0.5, 0.4052], ["C", 0.1667, 0.8333, 0.4052], ["C", 0.0, 0.0, 0.4052], ["C", 0.1667, 0.3333, 0.4052], ["C", 0.3333, 0.6667, 0.4052], ["C", 0.3333, 0.1667, 0.4052], ["C", 0.5, 0.5, 0.4052], ["C", 0.6667, 0.8333, 0.4052], ["C", 0.5, 1.0, 0.4052], ["C", 0.6667, 0.3333, 0.4052], ["C", 0.8333, 0.6667, 0.4052], ["C", 0.8333, 0.1667, 0.4052], ["Si", 1.0, 0.5, 0.3653], ["Si", 0.1667, 0.8333, 0.3653], ["Si", 0.0, 0.0, 0.3653], ["Si", 0.1667, 0.3333, 0.3653], ["Si", 0.3333, 0.6667, 0.3653], ["Si", 0.3333, 0.1667, 0.3653], ["Si", 0.5, 0.5, 0.3653], ["Si", 0.6667, 0.8333, 0.3653], ["Si", 0.5, 1.0, 0.3653], ["Si", 0.6667, 0.3333, 0.3653], ["Si", 0.8333, 0.6667, 0.3653], ["Si", 0.8333, 0.1667, 0.3653], ["C", 0.1667, 0.6667, 0.352], ["C", 0.3333, 0.0, 0.352], ["C", 0.1667, 0.1667, 0.352], ["C", 0.3333, 0.5, 0.352], ["C", 0.5, 0.8333, 0.352], ["C", 0.5, 0.3333, 0.352], ["C", 0.6667, 0.6667, 0.352], ["C", 0.8333, 0.0, 0.352], ["C", 0.6667, 0.1667, 0.352], ["C", 0.8333, 0.5, 0.352], ["C", 0.0, 0.8333, 0.352], ["C", 0.0, 0.3333, 0.352], ["H", 0.1667, 0.6667, 0.3295], ["H", 0.3333, 0.0, 0.3295], ["H", 0.1667, 0.1667, 0.3295], ["H", 0.3333, 0.5, 0.3295], ["H", 0.5, 0.8333, 0.3295], ["H", 0.5, 0.3333, 0.3295], ["H", 0.6667, 0.6667, 0.3295], ["H", 0.8333, 0.0, 0.3295], ["H", 0.6667, 0.1667, 0.3295], ["H", 0.8333, 0.5, 0.3295], ["H", 0.0, 0.8333, 0.3295], ["H", 0.0, 0.3333, 0.3295], ["Si", 0.9957, 0.4955, 0.9982], ["Si", 0.1693, 0.8376, 0.9979], ["Si", 0.9937, 0.9937, 0.9991], ["Si", 0.1676, 0.3323, 0.999], ["Si", 0.3383, 0.6709, 0.9981], ["Si", 0.3344, 0.1681, 0.0003], ["Si", 0.4994, 0.4997, 0.0001], ["Si", 0.6657, 0.8333, 0.002], ["Si", 0.5024, 0.0024, 0.0015], ["Si", 0.6657, 0.3319, 0.0006], ["Si", 0.8283, 0.6635, 0.0011], ["Si", 0.8327, 0.1645, 0.0013], ["C", 0.1663, 0.6663, 0.0099], ["C", 0.3339, 0.0012, 0.0129], ["C", 0.1631, 0.163, 0.0123], ["C", 0.3327, 0.5016, 0.0125], ["C", 0.4995, 0.8338, 0.0141], ["C", 0.5008, 0.3341, 0.0136], ["C", 0.6637, 0.666, 0.0141], ["C", 0.8328, 0.9989, 0.0138], ["C", 0.6675, 0.1674, 0.0144], ["C", 0.833, 0.4992, 0.0131], ["C", 0.0001, 0.8311, 0.0125], ["C", 0.0017, 0.3332, 0.0126], ["Si", 0.1663, 0.6662, 0.0518], ["Si", 0.3331, 0.0003, 0.0529], ["Si", 0.1654, 0.1656, 0.0525], ["Si", 0.333, 0.5007, 0.0525], ["Si", 0.4997, 0.8329, 0.0534], ["Si", 0.5004, 0.3335, 0.0531], ["Si", 0.6655, 0.6661, 0.0535], ["Si", 0.8335, 0.0, 0.0534], ["Si", 0.6667, 0.1668, 0.0535], ["Si", 0.8335, 0.4998, 0.0529], ["Si", 0.0007, 0.8331, 0.0526], ["Si", 0.0008, 0.3337, 0.0527], ["C", 0.1667, 0.5, 0.0662], ["C", 0.3333, 0.8333, 0.0662], ["C", 0.1667, 1.0, 0.0662], ["C", 0.3333, 0.3333, 0.0662], ["C", 0.5, 0.6667, 0.0662], ["C", 0.5, 0.1667, 0.0662], ["C", 0.6667, 0.5, 0.0662], ["C", 0.8333, 0.8333, 0.0662], ["C", 0.6667, 1.0, 0.0662], ["C", 0.8333, 0.3333, 0.0662], ["C", 0.0, 0.6667, 0.0662], ["C", 0.0, 0.1667, 0.0662], ["Si", 0.1667, 0.5, 0.1061], ["Si", 0.3333, 0.8333, 0.1061], ["Si", 0.1667, 1.0, 0.1061], ["Si", 0.3333, 0.3333, 0.1061], ["Si", 0.5, 0.6667, 0.1061], ["Si", 0.5, 0.1667, 0.1061], ["Si", 0.6667, 0.5, 0.1061], ["Si", 0.8333, 0.8333, 0.1061], ["Si", 0.6667, 1.0, 0.1061], ["Si", 0.8333, 0.3333, 0.1061], ["Si", 0.0, 0.6667, 0.1061], ["Si", 0.0, 0.1667, 0.1061], ["C", 0.1667, 0.6667, 0.1194], ["C", 0.3333, 0.0, 0.1194], ["C", 0.1667, 0.1667, 0.1194], ["C", 0.3333, 0.5, 0.1194], ["C", 0.5, 0.8333, 0.1194], ["C", 0.5, 0.3333, 0.1194], ["C", 0.6667, 0.6667, 0.1194], ["C", 0.8333, 0.0, 0.1194], ["C", 0.6667, 0.1667, 0.1194], ["C", 0.8333, 0.5, 0.1194], ["C", 0.0, 0.8333, 0.1194], ["C", 0.0, 0.3333, 0.1194], ["Si", 0.1667, 0.6667, 0.1592], ["Si", 0.3333, 0.0, 0.1592], ["Si", 0.1667, 0.1667, 0.1592], ["Si", 0.3333, 0.5, 0.1592], ["Si", 0.5, 0.8333, 0.1592], ["Si", 0.5, 0.3333, 0.1592], ["Si", 0.6667, 0.6667, 0.1592], ["Si", 0.8333, 0.0, 0.1592], ["Si", 0.6667, 0.1667, 0.1592], ["Si", 0.8333, 0.5, 0.1592], ["Si", 0.0, 0.8333, 0.1592], ["Si", 0.0, 0.3333, 0.1592], ["C", 1.0, 0.5, 0.1724], ["C", 0.1667, 0.8333, 0.1724], ["C", 0.0, 0.0, 0.1724], ["C", 0.1667, 0.3333, 0.1724], ["C", 0.3333, 0.6667, 0.1724], ["C", 0.3333, 0.1667, 0.1724], ["C", 0.5, 0.5, 0.1724], ["C", 0.6667, 0.8333, 0.1724], ["C", 0.5, 1.0, 0.1724], ["C", 0.6667, 0.3333, 0.1724], ["C", 0.8333, 0.6667, 0.1724], ["C", 0.8333, 0.1667, 0.1724], ["Si", 1.0, 0.5, 0.2123], ["Si", 0.1667, 0.8333, 0.2123], ["Si", 0.0, 0.0, 0.2123], ["Si", 0.1667, 0.3333, 0.2123], ["Si", 0.3333, 0.6667, 0.2123], ["Si", 0.3333, 0.1667, 0.2123], ["Si", 0.5, 0.5, 0.2123], ["Si", 0.6667, 0.8333, 0.2123], ["Si", 0.5, 1.0, 0.2123], ["Si", 0.6667, 0.3333, 0.2123], ["Si", 0.8333, 0.6667, 0.2123], ["Si", 0.8333, 0.1667, 0.2123], ["C", 0.1667, 0.6667, 0.2256], ["C", 0.3333, 0.0, 0.2256], ["C", 0.1667, 0.1667, 0.2256], ["C", 0.3333, 0.5, 0.2256], ["C", 0.5, 0.8333, 0.2256], ["C", 0.5, 0.3333, 0.2256], ["C", 0.6667, 0.6667, 0.2256], ["C", 0.8333, 0.0, 0.2256], ["C", 0.6667, 0.1667, 0.2256], ["C", 0.8333, 0.5, 0.2256], ["C", 0.0, 0.8333, 0.2256], ["C", 0.0, 0.3333, 0.2256], ["H", 0.1667, 0.6667, 0.2481], ["H", 0.3333, 0.0, 0.2481], ["H", 0.1667, 0.1667, 0.2481], ["H", 0.3333, 0.5, 0.2481], ["H", 0.5, 0.8333, 0.2481], ["H", 0.5, 0.3333, 0.2481], ["H", 0.6667, 0.6667, 0.2481], ["H", 0.8333, 0.0, 0.2481], ["H", 0.6667, 0.1667, 0.2481], ["H", 0.8333, 0.5, 0.2481], ["H", 0.0, 0.8333, 0.2481], ["H", 0.0, 0.3333, 0.2481], ["O", 0.4859, 0.319, 0.7242], ["O", 0.4342, 0.5438, 0.7461], ["Ge", 0.544, 0.4626, 0.7485], ["O", 0.415, 0.934, 0.834], ["Ge", 0.7051, 0.7005, 0.8277], ["O", 0.6266, 0.816, 0.6122], ["O", 0.6101, 0.8676, 0.7502], ["Ge", 0.5006, 0.3548, 0.8147], ["O", 0.6642, 0.3304, 0.6112], ["O", 0.1994, 0.8245, 0.9], ["Ge", 0.8161, 0.3093, 0.9509], ["O", 0.2015, 0.029, 0.6599], ["O", 0.1298, 0.6377, 0.8105], ["O", 0.1907, 0.3351, 0.613], ["Ge", 0.8167, 0.8737, 0.8848], ["O", 0.538, 0.1531, 0.657], ["O", 0.0235, 0.0335, 0.8211], ["O", 0.8289, 0.517, 0.7045], ["O", 0.658, 0.7695, 0.7979], ["Ge", 0.0415, 0.5602, 0.7794], ["Ge", 0.111, 0.4, 0.676], ["O", 0.1733, 0.2275, 0.8686], ["O", 0.7913, 0.0799, 0.7899], ["O", 0.3842, 0.1443, 0.8734], ["Ge", 0.0432, 0.8809, 0.8206], ["O", 0.3122, 0.2707, 0.8138], ["Ge", 0.5021, 0.7037, 0.7262], ["O", 0.7344, 0.7894, 0.917], ["O", 0.5865, 0.7015, 0.6954], ["Ge", 0.7172, 0.8586, 0.6765], ["O", 0.1912, 0.8602, 0.9637], ["O", 0.3355, 0.6933, 0.6126], ["O", 0.5735, 0.5199, 0.8322], ["O", 0.3682, 0.8052, 0.7851], ["Ge", 0.9584, 0.9661, 0.7216], ["O", 0.3845, 0.7753, 0.7241], ["O", 0.0442, 0.2492, 0.7564], ["Ge", 0.0365, 0.7479, 0.8782], ["O", 0.2312, 0.428, 0.7056], ["O", 0.8055, 0.1695, 0.6144], ["Ge", 0.8448, 0.805, 0.9457], ["O", 0.362, 0.3455, 0.9139], ["O", 0.489, 0.4885, 0.9655], ["O", 0.1275, 0.1156, 0.7118], ["Ge", 0.341, 0.3345, 0.9503], ["O", 0.3338, 0.8445, 0.6522], ["Ge", 0.3454, 0.3332, 0.6263], ["O", 0.3426, 0.1845, 0.9659], ["O", 0.9725, 0.8133, 0.7142], ["Ge", 0.1419, 0.6786, 0.6349], ["O", 0.516, 0.0039, 0.6109], ["Ge", 0.8749, 0.6467, 0.7308], ["O", 0.707, 0.623, 0.7418], ["Ge", 0.2739, 0.1879, 0.8928], ["O", 0.0585, 0.2237, 0.6646], ["O", 0.9788, 0.3677, 0.7054], ["O", 0.7769, 0.2528, 0.9163], ["Ge", 0.952, 0.2467, 0.7886], ["O", 0.9033, 0.3792, 0.7841], ["O", 0.8285, 0.1659, 0.9667], ["Ge", 0.5017, 0.1632, 0.7231], ["O", 0.8215, 0.3238, 0.6598], ["O", 0.0021, 0.9704, 0.6139], ["O", 0.6725, 0.3233, 0.966], ["Ge", 0.702, 0.0821, 0.8998], ["O", 0.5585, 0.238, 0.8259], ["O", 0.1747, 0.9109, 0.7945], ["O", 0.4753, 0.0647, 0.7544], ["O", 0.832, 0.6702, 0.6113], ["Ge", 0.755, 0.9142, 0.7757], ["O", 0.6073, 0.9168, 0.6605], ["Ge", 0.1507, 0.2096, 0.8323], ["O", 0.9622, 0.645, 0.7614], ["O", 0.8398, 0.0483, 0.8895], ["O", 0.3422, 0.1801, 0.6115], ["O", 0.0262, 0.7239, 0.6547], ["O", 0.9691, 0.7801, 0.9255], ["O", 0.9787, 0.8872, 0.8737], ["O", 0.3685, 0.6985, 0.9632], ["Ge", 0.9493, 0.8083, 0.6342], ["O", 0.0261, 0.5259, 0.6126], ["Ge", 0.5235, 0.858, 0.9505], ["O", 0.9081, 0.5787, 0.8739], ["Ge", 0.4881, 0.1, 0.8515], ["O", 0.1846, 0.0654, 0.92], ["O", 0.3435, 0.3235, 0.6633], ["Ge", 0.1829, 0.1678, 0.6765], ["O", 0.8392, 0.8236, 0.6602], ["O", 0.6804, 0.21, 0.7152], ["O", 0.1686, 0.5639, 0.6609], ["O", 0.1633, 0.823, 0.6103], ["Ge", 0.4934, 0.8475, 0.6298], ["Ge", 0.6892, 0.2152, 0.6335], ["O", 0.5123, 0.9989, 0.9671], ["O", 0.5573, 0.3886, 0.7795], ["Ge", 0.2626, 0.8287, 0.8127], ["Ge", 0.4426, 0.8886, 0.7544], ["O", 0.8217, 0.9807, 0.7036], ["O", 0.9655, 0.9671, 0.9648], ["O", 0.9092, 0.94, 0.7577], ["O", 0.0654, 0.2997, 0.8179], ["O", 0.873, 0.7277, 0.8162], ["O", 0.692, 0.7883, 0.8572], ["O", 0.1566, 0.5515, 0.7532], ["O", 0.8007, 0.6564, 0.9673], ["O", 0.4927, 0.4893, 0.6125], ["Ge", 0.808, 0.3516, 0.6952], ["Ge", 0.1538, 0.8921, 0.9294], ["O", 0.185, 0.3326, 0.9643], ["O", 0.9716, 0.469, 0.9635], ["O", 0.1427, 0.8381, 0.8449], ["O", 0.634, 0.1096, 0.8689], ["Ge", 0.3604, 0.0133, 0.6647], ["Ge", 0.1149, 0.3987, 0.7342], ["O", 0.6646, 0.8363, 0.9666], ["O", 0.3693, 0.0323, 0.7017], ["O", 0.5593, 0.9225, 0.9161]]}, "definitions": "The barrier for holes is the channel's valence edge less the insulator's, and that for electrons is the insulator's conduction edge less the channel's. By our own rule, the glass's valence edge passes over one filled level for every 20 anions, which in oxides usually puts it 0.2 to 0.7 eV under the highest, and with nitrogen can put it further. Its conduction edge passes over up to as many empty levels that are spread over fewer than ten atoms.", "run_times": ["r²SCAN and HSE06 on the channel's crystal (8 atoms): 8 s on 16 vCPUs (Intel Xeon).", "melt, quench and vibrations of the glass with PET-MAD, 6 runs (114 atoms): 2,234 to 2,953 s each on 4 vCPUs (AMD EPYC).", "r²SCAN relaxation of the glass in the DFT code, 6 runs (114 atoms): 148 to 634 s each on 16 vCPUs (AMD EPYC, Intel Xeon).", "levels of the glass in the DFT code, once with HSE06 and twice with dielectric-dependent PBE0, 6 runs (114 atoms): 408 to 4,064 s each on 16 vCPUs (AMD EPYC, Intel Xeon).", "melt and quench of the insulator on the channel with PET-MAD, 10 runs (285 atoms): 1,454 to 3,726 s each on 16 vCPUs (AMD EPYC).", "r²SCAN relaxation of the stack in the DFT code, 10 runs (381 atoms): 184 to 346 s each on 16 vCPUs (AMD EPYC)."]}